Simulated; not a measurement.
{"material": "amorphous Al₀.₇Ga₀.₃O₁.₅ on monolayer WSe₂", "family": "amorphous insulators on monolayer channels", "design": {"channel": "WSe2", "host": "Al", "guest": "Ga", "share": 0.3, "nitrogen": 0}, "what": "one periodic stack of amorphous Al₀.₇Ga₀.₃O₁.₅ and monolayer WSe₂, with two interfaces", "formula": "Al42Ga18W12H8O94Se24", "method": "A stack is periodic, with one perfect trigonal prismatic sheet of 12 formula units between the two faces of a film of the insulator. The film was melted and quenched alone by the learned potential PET-MAD, with every mass set to 25 u, and four hydrogens on each face, which extra anions balance (two H₂O in an oxide). Restraints kept it within 21 Å, the anions apart, and each hydrogen on an anion near its face. That potential, with D3's dispersion, laid the sheet on the film and set the stack's height. Then r²SCAN+rVV10 relaxed its atoms for up to about eight steps at Γ, and r²SCAN at one other k-point lined up the sheet and the film's middle by the potentials at their atoms. The insulator's edges are medians over 6 cells of the glass alone, which PET-MAD quenched and r²SCAN relaxed. They are from PBE0 with 1/ε∞ of exact exchange, in one snapshot of PET-MAD's zero-point and 300 K vibrations. The sheet is cut from the 2H crystal, as r²SCAN+rVV10 relaxes that. Its edges are the free sheet's in HSE06, each moved as spin–orbit coupling moves r²SCAN's. The code is our DFT code, but for the crystal, the spin–orbit shifts and the glass's ε∞, which are VASP's.", "check_against_measurements": {"summary": "This method failed its check, against 20 barriers for holes by photoemission on MoS₂ and WS₂ of one or more layers. A change of insulator was 1.31 eV off (root mean square), where 0.5 was allowed and predicting no change gives 1.28. The values were 1.0 eV off, and the worst, one each of TiO₂ and ZnO, 2.5 eV. Three changes of channel on silica were 0.95 eV off, against 0.57. Six conduction edges by internal photoemission were from 0.4 eV too low to 1.4 eV too high. These figures are from before hydrogen was tethered to the anions in the melt. The channel's gap, which the barrier for electrons subtracts, is unchecked, as are the density, the permittivity and the bonds.", "properties": {}}, "caveats": ["The barriers rest on the dipoles of the film's faces, which the potential and the assumed amount of hydrogen set, and the standard errors leave that out. The potential feels no long-range field, and nothing keeps a film unpolarised. So a stack's barriers are for the film's middle, between faces whose own can differ by 2 eV. An insulator that is grown on a sheet may meet it quite differently, and its screening of the sheet's gap isn't included.", "A stack has a gap if r²SCAN gives it over 0.3 eV at its one k-point. The others are averaged in, and the mean is unsound if they are the majority.", "By our own rule, a cell is partly crystallised if its cations' strongest Bragg peak is over half a perfect crystal's. Glassy ones have 0.15 to 0.4 of it, and some lie between.", "The hybrid's gaps of these glasses can miss those of real films by about 2 eV either way. Silica's is 9.9 eV against a measured 8.9 (Afanas'ev and Stesmans, 2000).", "The quick quench leaves defects in some films, such as molecules of water, or silicon with under four anions."], "this_stack": {"electron_barrier_ev": 0.819, "hole_barrier_ev": 3.626, "r2scan_gap_at_one_k_point_ev": 1.725}, "mean_of_all_stacks": {"electron_barrier_ev": 0.31, "hole_barrier_ev": 4.136, "percent_with_a_gap": 100.0}, "partly_crystallised": false, "strongest_bragg_peak_of_the_cations": 0.179, "closest_pair_across_without_hydrogen": {"atoms": "Se–O", "angstrom": 2.85}, "hydrogens_on_no_anion": 0, "oxygens_with_two_or_more_hydrogens": 0, "quench_ps": 14.4, "structure_from_learned_potential": {"lattice_angstrom": [[11.424, 0.0, 0.0], [-5.712, 9.894, 0.0], [0.0, 0.0, 25.521]], "sites_fractional": [["W", 0.1832, 0.6957, 0.0568], ["Se", 0.8489, 0.3617, 0.9919], ["Se", 0.8508, 0.3631, 0.1225], ["W", 0.3485, 0.0284, 0.0575], ["Se", 0.0166, 0.6955, 0.9916], ["Se", 0.0175, 0.6962, 0.1223], ["W", 0.1828, 0.1955, 0.0564], ["Se", 0.851, 0.8634, 0.9917], ["Se", 0.8506, 0.8622, 0.1222], ["W", 0.3504, 0.5312, 0.0557], ["Se", 0.0161, 0.1956, 0.9916], ["Se", 0.018, 0.1969, 0.122], ["W", 0.5168, 0.8627, 0.0567], ["Se", 0.1824, 0.5293, 0.9911], ["Se", 0.1841, 0.5293, 0.1217], ["W", 0.5181, 0.3652, 0.0574], ["Se", 0.1838, 0.0286, 0.9917], ["Se", 0.1824, 0.0293, 0.1219], ["W", 0.684, 0.6963, 0.0567], ["Se", 0.3507, 0.3626, 0.9913], ["Se", 0.3506, 0.3658, 0.1201], ["W", 0.851, 0.0294, 0.0573], ["Se", 0.5182, 0.6976, 0.991], ["Se", 0.5166, 0.6963, 0.1213], ["W", 0.6837, 0.1967, 0.0578], ["Se", 0.3506, 0.8636, 0.9919], ["Se", 0.3498, 0.8619, 0.1221], ["W", 0.8504, 0.5295, 0.0572], ["Se", 0.5152, 0.1973, 0.994], ["Se", 0.5157, 0.1965, 0.1226], ["W", 0.0169, 0.8622, 0.0568], ["Se", 0.6842, 0.5294, 0.9916], ["Se", 0.6844, 0.5308, 0.1226], ["W", 0.0166, 0.3628, 0.0568], ["Se", 0.6845, 0.0299, 0.9928], ["Se", 0.6831, 0.0289, 0.1223], ["Al", 0.0612, 0.9571, 0.5369], ["Al", 0.0742, 0.6628, 0.7809], ["O", 0.2023, 0.0843, 0.7593], ["O", 0.0882, 0.3213, 0.3846], ["O", 0.182, 0.0692, 0.3145], ["O", 0.4005, 0.065, 0.3646], ["O", 0.6692, 0.7782, 0.6521], ["Ga", 0.3433, 0.6025, 0.747], ["O", 0.044, 0.8014, 0.5622], ["O", 0.1888, 0.3527, 0.6094], ["Al", 0.3842, 0.8548, 0.754], ["O", 0.4815, 0.977, 0.7969], ["O", 0.7255, 0.4983, 0.8231], ["Al", 0.4678, 0.0291, 0.428], ["Ga", 0.685, 0.5486, 0.4122], ["O", 0.0141, 0.3088, 0.8437], ["Al", 0.6855, 0.911, 0.6086], ["Al", 0.0916, 0.0513, 0.651], ["Al", 0.5777, 0.9114, 0.5188], ["O", 0.1917, 0.1243, 0.4182], ["O", 0.6577, 0.8776, 0.4662], ["Al", 0.1499, 0.6323, 0.3119], ["O", 0.7341, 0.5458, 0.2622], ["O", 0.8407, 0.1894, 0.7404], ["O", 0.7396, 0.2951, 0.5143], ["Ga", 0.0526, 0.1707, 0.4342], ["O", 0.5412, 0.1322, 0.6712], ["Al", 0.39, 0.4411, 0.3726], ["O", 0.6243, 0.9022, 0.3547], ["Al", 0.6053, 0.067, 0.8403], ["Al", 0.2974, 0.2082, 0.4765], ["O", 0.1323, 0.8684, 0.4041], ["Al", 0.2346, 0.0334, 0.3747], ["O", 0.5211, 0.1811, 0.5615], ["O", 0.4348, 0.1498, 0.4618], ["O", 0.7524, 0.6757, 0.736], ["O", 0.7779, 0.2902, 0.6225], ["O", 0.8814, 0.3683, 0.4167], ["O", 0.5657, 0.4043, 0.6516], ["O", 0.4734, 0.7787, 0.7271], ["O", 0.741, 0.8254, 0.5611], ["O", 0.241, 0.6934, 0.7722], ["Al", 0.8671, 0.1894, 0.8123], ["O", 0.5112, 0.8084, 0.5757], ["O", 0.7905, 0.5377, 0.3543], ["O", 0.5903, 0.6066, 0.4591], ["O", 0.3031, 0.9049, 0.7067], ["Ga", 0.8944, 0.3007, 0.4884], ["Al", 0.5129, 0.1476, 0.3113], ["O", 0.9664, 0.2916, 0.5553], ["Ga", 0.7503, 0.7568, 0.4938], ["O", 0.7089, 0.8894, 0.2469], ["O", 0.5523, 0.0504, 0.2718], ["Al", 0.9503, 0.3974, 0.602], ["O", 0.82, 0.6593, 0.6334], ["Al", 0.6817, 0.6708, 0.6017], ["Al", 0.5704, 0.2948, 0.5002], ["Al", 0.3268, 0.2566, 0.7504], ["Al", 0.45, 0.4543, 0.6629], ["Al", 0.728, 0.6406, 0.803], ["O", 0.9509, 0.921, 0.4845], ["Ga", 0.94, 0.4588, 0.712], ["O", 0.7438, 0.6134, 0.5417], ["O", 0.4454, 0.3443, 0.5148], ["O", 0.1486, 0.2275, 0.4992], ["O", 0.3441, 0.3778, 0.4342], ["O", 0.4688, 0.2645, 0.2837], ["O", 0.7451, 0.3535, 0.7225], ["Al", 0.3682, 0.0106, 0.6509], ["Al", 0.0529, 0.4451, 0.408], ["O", 0.4426, 0.5644, 0.2377], ["Al", 0.8909, 0.7181, 0.6948], ["O", 0.3104, 0.9056, 0.5917], ["O", 0.3596, 0.568, 0.5129], ["O", 0.6873, 0.0429, 0.562], ["O", 0.9256, 0.0133, 0.3896], ["O", 0.2981, 0.3242, 0.6923], ["O", 0.5495, 0.4735, 0.3563], ["Al", 0.0893, 0.2354, 0.5625], ["O", 0.6504, 0.3821, 0.4397], ["O", 0.6135, 0.7082, 0.8094], ["Al", 0.577, 0.3013, 0.6967], ["Al", 0.2981, 0.2227, 0.2801], ["Al", 0.7688, 0.389, 0.7954], ["O", 0.3379, 0.5494, 0.8218], ["Al", 0.6203, 0.7434, 0.7188], ["O", 0.3663, 0.8451, 0.4079], ["O", 0.0926, 0.828, 0.7776], ["O", 0.083, 0.4479, 0.475], ["O", 0.1049, 0.014, 0.8662], ["Al", 0.678, 0.1899, 0.5703], ["O", 0.1781, 0.4401, 0.7368], ["O", 0.2506, 0.0654, 0.659], ["O", 0.9859, 0.1573, 0.2921], ["O", 0.4872, 0.2844, 0.7527], ["Ga", 0.3388, 0.5702, 0.2882], ["Al", 0.1664, 0.7421, 0.5671], ["O", 0.2821, 0.3493, 0.3173], ["O", 0.0472, 0.6903, 0.8548], ["O", 0.0183, 0.4016, 0.6639], ["O", 0.4777, 0.5683, 0.7161], ["O", 0.9574, 0.0799, 0.7905], ["Al", 0.8905, 0.6439, 0.5748], ["O", 0.9233, 0.833, 0.3311], ["O", 0.9849, 0.5595, 0.5782], ["Al", 0.8727, 0.0603, 0.7166], ["Ga", 0.8948, 0.6679, 0.3072], ["O", 0.0133, 0.8937, 0.6868], ["O", 0.1289, 0.613, 0.3833], ["O", 0.3309, 0.7328, 0.3014], ["O", 0.1455, 0.4756, 0.293], ["Al", 0.6372, 0.4236, 0.3132], ["O", 0.2364, 0.6295, 0.5783], ["Ga", 0.7245, 0.1736, 0.6834], ["Ga", 0.7912, 0.9108, 0.8135], ["O", 0.232, 0.0507, 0.5186], ["O", 0.221, 0.2074, 0.2215], ["O", 0.7602, 0.0401, 0.6592], ["Ga", 0.9595, 0.8679, 0.4138], ["O", 0.8304, 0.7054, 0.4367], ["O", 0.85, 0.7922, 0.8369], ["Ga", 0.1646, 0.3915, 0.808], ["Ga", 0.3765, 0.0283, 0.5339], ["O", 0.6626, 0.2864, 0.335], ["Al", 0.1066, 0.3118, 0.3164], ["Al", 0.2084, 0.5745, 0.5111], ["Ga", 0.9884, 0.0128, 0.3177], ["O", 0.0461, 0.0635, 0.5855], ["Ga", 0.4408, 0.7754, 0.3637], ["Al", 0.7145, 0.2979, 0.4004], ["O", 0.4634, 0.9571, 0.4935], ["Ga", 0.0321, 0.8454, 0.8437], ["Al", 0.1438, 0.334, 0.677], ["Al", 0.1704, 0.941, 0.7236], ["Al", 0.3985, 0.6358, 0.5792], ["O", 0.6452, 0.1159, 0.413], ["O", 0.8864, 0.1505, 0.4577], ["Al", 0.4408, 0.483, 0.4863], ["O", 0.1868, 0.7169, 0.4935], ["O", 0.5487, 0.0729, 0.9025], ["O", 0.742, 0.0267, 0.8426], ["Ga", 0.64, 0.9671, 0.2872], ["O", 0.7532, 0.903, 0.7434], ["O", 0.0435, 0.6737, 0.283], ["O", 0.7361, 0.2384, 0.8251], ["O", 0.9905, 0.64, 0.7095], ["Al", 0.1921, 0.7595, 0.4259], ["O", 0.247, 0.2855, 0.8079], ["O", 0.9529, 0.4819, 0.7846], ["Al", 0.1187, 0.112, 0.8127], ["Ga", 0.7444, 0.0137, 0.4177], ["O", 0.3947, 0.5958, 0.3607], ["O", 0.4881, 0.5614, 0.605], ["O", 0.0341, 0.15, 0.6846], ["H", 0.2646, 0.2805, 0.1969], ["H", 0.5223, 0.6525, 0.2338], ["H", 0.7293, 0.9292, 0.2123], ["H", 0.7201, 0.5458, 0.2249], ["H", 0.6076, 0.1613, 0.9165], ["H", 0.9841, 0.618, 0.8769], ["H", 0.3875, 0.5016, 0.826], ["H", 0.5345, 0.6864, 0.8299]]}, "structure_after_r2scan": {"lattice_angstrom": [[11.424, 0.0, 0.0], [-5.712, 9.894, 0.0], [0.0, 0.0, 25.521]], "sites_fractional": [["W", 0.2132, 0.7421, 0.0551], ["Se", 0.88, 0.4092, 0.9889], ["Se", 0.8807, 0.4095, 0.1201], ["W", 0.3792, 0.0749, 0.0545], ["Se", 0.047, 0.7426, 0.9892], ["Se", 0.0464, 0.743, 0.1201], ["W", 0.2128, 0.2412, 0.054], ["Se", 0.8801, 0.9102, 0.9888], ["Se", 0.8808, 0.9099, 0.1199], ["W", 0.3796, 0.5765, 0.0539], ["Se", 0.0462, 0.2421, 0.9886], ["Se", 0.0474, 0.2428, 0.1199], ["W", 0.5467, 0.9103, 0.0546], ["Se", 0.2128, 0.5763, 0.9888], ["Se", 0.2134, 0.5751, 0.1201], ["W", 0.5474, 0.4106, 0.0544], ["Se", 0.214, 0.0754, 0.9884], ["Se", 0.2129, 0.075, 0.1196], ["W", 0.7139, 0.7432, 0.0545], ["Se", 0.3801, 0.4094, 0.9886], ["Se", 0.3797, 0.4096, 0.1184], ["W", 0.8801, 0.0765, 0.0546], ["Se", 0.5474, 0.744, 0.9889], ["Se", 0.5465, 0.7428, 0.1196], ["W", 0.7141, 0.2427, 0.0547], ["Se", 0.3785, 0.9074, 0.9895], ["Se", 0.3798, 0.9093, 0.1205], ["W", 0.8799, 0.5759, 0.0546], ["Se", 0.5471, 0.2441, 0.9901], ["Se", 0.5463, 0.2428, 0.12], ["W", 0.0473, 0.9099, 0.0541], ["Se", 0.7139, 0.5769, 0.9889], ["Se", 0.7136, 0.5765, 0.1201], ["W", 0.0469, 0.4091, 0.0543], ["Se", 0.7138, 0.0764, 0.9892], ["Se", 0.7136, 0.0763, 0.1204], ["Al", 0.0532, 0.946, 0.5366], ["Al", 0.0685, 0.6501, 0.7816], ["O", 0.1911, 0.0703, 0.7596], ["O", 0.0829, 0.3129, 0.3859], ["O", 0.1714, 0.0611, 0.3121], ["O", 0.3915, 0.0535, 0.3637], ["O", 0.6628, 0.7659, 0.6529], ["Ga", 0.3368, 0.5894, 0.7474], ["O", 0.0353, 0.7894, 0.5617], ["O", 0.1815, 0.3416, 0.6098], ["Al", 0.3788, 0.8428, 0.7533], ["O", 0.4842, 0.9701, 0.7928], ["O", 0.7191, 0.4862, 0.8232], ["Al", 0.4603, 0.0191, 0.4278], ["Ga", 0.6786, 0.5385, 0.4132], ["O", 0.0059, 0.2979, 0.8448], ["Al", 0.6786, 0.899, 0.6098], ["Al", 0.0834, 0.039, 0.6515], ["Al", 0.5686, 0.8997, 0.52], ["O", 0.1828, 0.1127, 0.417], ["O", 0.6513, 0.8663, 0.4683], ["Al", 0.1442, 0.6252, 0.3128], ["O", 0.7283, 0.5363, 0.2636], ["O", 0.8337, 0.177, 0.7417], ["O", 0.7316, 0.283, 0.5153], ["Ga", 0.045, 0.1602, 0.4339], ["O", 0.5334, 0.1196, 0.6711], ["Al", 0.3858, 0.4342, 0.373], ["O", 0.6213, 0.8925, 0.3574], ["Al", 0.597, 0.0566, 0.8407], ["Al", 0.2897, 0.1963, 0.4754], ["O", 0.1259, 0.859, 0.404], ["Al", 0.2239, 0.0224, 0.3718], ["O", 0.5124, 0.1691, 0.5616], ["O", 0.4279, 0.1401, 0.4613], ["O", 0.7458, 0.6638, 0.7365], ["O", 0.7712, 0.2774, 0.6235], ["O", 0.8745, 0.357, 0.4175], ["O", 0.5594, 0.3916, 0.6525], ["O", 0.4659, 0.7648, 0.7261], ["O", 0.7372, 0.8158, 0.5623], ["O", 0.2359, 0.6822, 0.7724], ["Al", 0.859, 0.176, 0.8141], ["O", 0.5043, 0.7952, 0.5764], ["O", 0.7852, 0.5269, 0.3557], ["O", 0.582, 0.5958, 0.4598], ["O", 0.2946, 0.892, 0.7068], ["Ga", 0.8872, 0.2901, 0.4893], ["Al", 0.5082, 0.1359, 0.3113], ["O", 0.9597, 0.2797, 0.556], ["Ga", 0.743, 0.7485, 0.4942], ["O", 0.7761, 0.9233, 0.2651], ["O", 0.5598, 0.0401, 0.2755], ["Al", 0.9431, 0.3851, 0.6027], ["O", 0.8131, 0.6471, 0.6335], ["Al", 0.6753, 0.6596, 0.6023], ["Al", 0.5622, 0.2835, 0.5008], ["Al", 0.3163, 0.242, 0.7507], ["Al", 0.4432, 0.4413, 0.6636], ["Al", 0.7219, 0.629, 0.8037], ["O", 0.9444, 0.913, 0.4839], ["Ga", 0.9321, 0.4452, 0.7125], ["O", 0.736, 0.6024, 0.5417], ["O", 0.4363, 0.3317, 0.515], ["O", 0.1417, 0.2157, 0.4991], ["O", 0.3378, 0.3676, 0.4342], ["O", 0.4623, 0.2523, 0.2842], ["O", 0.737, 0.3394, 0.7235], ["Al", 0.3599, 0.9988, 0.6514], ["Al", 0.046, 0.4358, 0.4091], ["O", 0.4255, 0.546, 0.2362], ["Al", 0.8835, 0.7044, 0.6951], ["O", 0.3018, 0.8945, 0.5921], ["O", 0.3514, 0.5555, 0.5138], ["O", 0.6772, 0.0308, 0.5634], ["O", 0.9131, 0.0037, 0.3889], ["O", 0.2901, 0.3116, 0.6926], ["O", 0.5438, 0.4619, 0.3574], ["Al", 0.0835, 0.2245, 0.5625], ["O", 0.645, 0.3724, 0.441], ["O", 0.6059, 0.695, 0.8103], ["Al", 0.5689, 0.2878, 0.6977], ["Al", 0.2921, 0.2156, 0.2794], ["Al", 0.7633, 0.377, 0.7964], ["O", 0.3301, 0.5355, 0.8221], ["Al", 0.6142, 0.7307, 0.7197], ["O", 0.36, 0.8358, 0.4079], ["O", 0.0831, 0.8135, 0.7776], ["O", 0.0758, 0.4386, 0.4761], ["O", 0.1002, 0.0003, 0.8668], ["Al", 0.6691, 0.1782, 0.5716], ["O", 0.1705, 0.4275, 0.7373], ["O", 0.2423, 0.0531, 0.6595], ["O", 0.9835, 0.1565, 0.2922], ["O", 0.4761, 0.2684, 0.7529], ["Ga", 0.3325, 0.5635, 0.288], ["Al", 0.1588, 0.7318, 0.5677], ["O", 0.2791, 0.343, 0.3181], ["O", 0.0431, 0.6777, 0.8548], ["O", 0.0112, 0.3888, 0.6645], ["O", 0.4717, 0.5549, 0.7169], ["O", 0.9482, 0.0677, 0.7924], ["Al", 0.8822, 0.631, 0.5746], ["O", 0.9203, 0.8246, 0.3329], ["O", 0.9766, 0.5469, 0.5787], ["Al", 0.8646, 0.0475, 0.7182], ["Ga", 0.8876, 0.6582, 0.3085], ["O", 0.0052, 0.8802, 0.6867], ["O", 0.1234, 0.6038, 0.3844], ["O", 0.325, 0.7258, 0.3017], ["O", 0.1395, 0.469, 0.295], ["Al", 0.6315, 0.4127, 0.314], ["O", 0.2295, 0.6198, 0.5789], ["Ga", 0.7169, 0.1607, 0.6849], ["Ga", 0.7816, 0.8977, 0.8156], ["O", 0.2238, 0.0384, 0.5178], ["O", 0.2293, 0.2247, 0.2199], ["O", 0.752, 0.027, 0.6605], ["Ga", 0.9525, 0.8592, 0.4131], ["O", 0.822, 0.6977, 0.4366], ["O", 0.8439, 0.7805, 0.8374], ["Ga", 0.1557, 0.3788, 0.8085], ["Ga", 0.3678, 0.0164, 0.534], ["O", 0.6558, 0.2757, 0.3362], ["Al", 0.105, 0.3069, 0.3178], ["Al", 0.2019, 0.5649, 0.5118], ["Ga", 0.9655, 0.9991, 0.3149], ["O", 0.0404, 0.0529, 0.5857], ["Ga", 0.4362, 0.7692, 0.363], ["Al", 0.7076, 0.2872, 0.4015], ["O", 0.456, 0.9466, 0.4938], ["Ga", 0.0257, 0.8313, 0.8445], ["Al", 0.1359, 0.3215, 0.6776], ["Al", 0.1617, 0.9276, 0.724], ["Al", 0.3903, 0.6229, 0.5802], ["O", 0.6382, 0.1052, 0.4136], ["O", 0.8797, 0.1395, 0.4593], ["Al", 0.433, 0.471, 0.4869], ["O", 0.1806, 0.7076, 0.494], ["O", 0.5228, 0.0583, 0.8993], ["O", 0.7319, 0.0138, 0.8449], ["Ga", 0.6625, 0.9745, 0.2927], ["O", 0.7454, 0.8903, 0.745], ["O", 0.0376, 0.6672, 0.2845], ["O", 0.7295, 0.2266, 0.826], ["O", 0.9827, 0.6261, 0.7095], ["Al", 0.1857, 0.7509, 0.4264], ["O", 0.237, 0.272, 0.8078], ["O", 0.9468, 0.4695, 0.7849], ["Al", 0.1098, 0.0982, 0.814], ["Ga", 0.7389, 0.0023, 0.4199], ["O", 0.3936, 0.59, 0.3597], ["O", 0.4811, 0.549, 0.6057], ["O", 0.0254, 0.1369, 0.6855], ["H", 0.2807, 0.3096, 0.2018], ["H", 0.4611, 0.619, 0.2108], ["H", 0.814, 0.9705, 0.2322], ["H", 0.7076, 0.5438, 0.2275], ["H", 0.5192, 0.1394, 0.9055], ["H", 0.9862, 0.605, 0.8782], ["H", 0.378, 0.4863, 0.8275], ["H", 0.5264, 0.6708, 0.831]]}, "definitions": "The barrier for holes is the channel's valence edge less the insulator's, and that for electrons is the insulator's conduction edge less the channel's. By our own rule, the glass's valence edge passes over one filled level for every 20 anions, which in oxides usually puts it 0.2 to 0.7 eV under the highest, and with nitrogen can put it further. Its conduction edge passes over up to as many empty levels that are spread over fewer than ten atoms.", "run_times": ["r²SCAN and HSE06 on the channel in our DFT code, 2 runs (3 to 12 atoms): 24 to 45 s each on 16 vCPUs (AMD EPYC, Intel Xeon).", "melt, quench and vibrations of the glass with PET-MAD, 6 runs (125 atoms): 1,809 to 3,033 s each on 4 vCPUs (AMD EPYC, Intel Xeon).", "r²SCAN relaxation of the glass in our DFT code, 6 runs (125 atoms): 130 to 569 s each on 16 vCPUs (AMD EPYC).", "levels of the glass in our DFT code, once with HSE06 and twice with dielectric-dependent PBE0, 6 runs (125 atoms): 205 to 572 s each on 16 vCPUs (AMD EPYC, Intel Xeon).", "melt and quench of the film with PET-MAD, 16 runs (162 atoms): 1,930 to 3,237 s each on 4 vCPUs (AMD EPYC).", "relaxation of the sheet on the film with PET-MAD and D3, 16 runs (198 atoms): 364 to 980 s each on 4 vCPUs (AMD EPYC).", "r²SCAN+rVV10 relaxation of the stack in our DFT code, 16 runs (198 atoms): 70 to 210 s each on 16 vCPUs (AMD EPYC, Intel Xeon)."]}